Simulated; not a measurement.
{"formula": "TlEuW2O8", "space_group": "C2/c", "property": "effective masses", "method": {"name": "r²SCAN without spin–orbit coupling or phonons, as the bare bands' conductivity masses, averaged over each edge's carriers at 300 K", "program": "The DFT code and BoltzTraP2 26.3.1"}, "notes": ["A carrier's mass is the harmonic mean over directions.", "The distance to the next band is the least at one k-point, among the states within 0.1 eV of the edge.", "A density-of-states mass is that of one band with both spins which would hold as many carriers.", "Spin–orbit coupling on its heavy atoms can change the masses markedly.", "The moments are held in their order, which a real crystal may have lost at 300 K. Another order, even of nearly the same energy, can halve or double a heavy mass.", "Coordinates of k are in the reciprocal axes of the conventional cell.", "The remaining notes are on the crystal's structure and ground state.", "r²SCAN puts Eu's filled 4f levels too high, which narrows the gap of a compound of divalent Eu or closes it, and its volume can be 5% too small. It also binds trivalent Eu too weakly, by about 0.6 eV for each Eu atom beyond its usual error, in our test against measurement.", "Beside the open 4f shell of trivalent Ce, Eu or Yb, the gap in r²SCAN usually opens at the 4f levels, and was 4 to 8 times too narrow in our tests on five oxides.", "r²SCAN can choose the wrong magnetic order, or give one to a crystal that really has none."], "caution": "Some of these results are doubtful; see the notes after them.", "structure": {"cell": {"a": 10.745, "b": 10.61, "c": 7.593, "beta": 130.56}, "sites": [["Tl", "4e", 0, 0.2062, 0.25], ["Eu", "4e", 0, 0.7721, 0.25], ["W", "8f", 0.1948, 0.4992, 0.7329], ["O", "8f", 0.0253, 0.3941, 0.9744], ["O", "8f", 0.1299, 0.0785, 0.6916], ["O", "8f", 0.1888, 0.4288, 0.4401], ["O", "8f", 0.2299, 0.1564, 0.1331]], "relaxed_in": "r²SCAN", "starting_structure": "a calculated one from the Materials Project"}, "values": {"electron_mass_mₑ": 13, "electron_masses_by_direction_mₑ": {"at 12° from the normal to the bc plane": 7.8, "along b": 16, "at 12° from c": 27}, "electron_density_of_states_mass_mₑ": 8.0, "effective_density_of_conduction_states_at_300_K_per_cm3": 5.7e+20, "conduction_bottom_at": "Γ", "distance_to_the_next_conduction_band_of_its_spin_eV": 0.0, "distance_to_the_conduction_bottom_of_the_other_spin_eV": 3.27, "hole_mass_mₑ": 2.2, "hole_masses_by_direction_mₑ": {"along b": 2.0, "at 4° from a": 2.1, "at 4° from the normal to the ab plane": 2.6}, "hole_density_of_states_mass_mₑ": 1.8, "effective_density_of_valence_states_at_300_K_per_cm3": 6e+19, "valence_top_at": "zone-boundary point k = (0, 1, 0)", "distance_to_the_next_valence_band_of_its_spin_eV": 0.03, "distance_to_the_valence_top_of_the_other_spin_eV": 0.01}, "ground_state": {"method": "r²SCAN", "program": "dft", "energy_above_hull_meV_per_atom": 0, "magnetic_order": "ferromagnetic", "kind_of_order_is_decided_in_this_method": false}, "notes_on_the_results": {"notes": ["The gap of these bands, 0.43 eV, is well under HSE06's, 2.67, so their edges may be other states than the real ones, or have other shapes.", "The remaining notes are on the crystal's structure and ground state.", "Its Eu has a moment of about 6 μB, which marks it as trivalent, or nearly so. The real trivalent ion has no moment in its ground state, since its orbital moment, which is left out here, cancels its spin. r²SCAN also puts its one empty majority-spin 4f level at or just above the Fermi level, which closes any real gap or makes it far too narrow.", "The magnetic order is undecided, since the lowest states are too close to rank with confidence."], "on_the_method": {"known_error": "We have no test on magnets or on bands as narrow as its electrons', whose masses depend strongly on the functional, and whose real carriers often hop as small polarons."}}, "run_times": {"this_property": ["r²SCAN single point with band energies, 5 runs (24 atoms, 5×5×5 k-mesh, spin-polarised): from 64 s (bands at 181 k-points) to 1.8 min (bands at 320 k-points) on 16 vCPUs (Intel Xeon), summing to 7.6 min.", "BoltzTraP2, band interpolation and Boltzmann transport (24 atoms, 15 bands, 492 irreducible k-points): 9 s on 4 vCPUs (Intel Xeon).", "Together these used 2.0 vCPU-hours."]}}